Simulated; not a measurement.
{"formula": "AuGaI2Br2", "space_group": "P1", "property": "relaxed structure and formation energy", "method": {"name": "r²SCAN+rVV10", "program": "our DFT code", "known_error": "On layered crystals in our tests, it missed measured formation enthalpies by 0.08 eV per atom and volumes by 1.9% on average. Its competing phases and elements may have used any of our builds. Put on one zero, their energies agreed within 0.13 meV per atom in nine of ten, but about one magnetic run in fifty ended in another state."}, "notes": ["The values with spin–orbit coupling rest on a further run, with no atom moved. All the others leave it out. In our tests on six compounds, our DFT code and VASP differed by 0.01 eV per atom on average in the coupling's effect on the formation energy.", "The hull is built from a list of measured and predicted phases of these elements, in the same method. Most of those were relaxed by a learned potential and then loosely by DFT, which in a few left the potential's cell as it was.", "In our tests the cohesive energies of 22 transition metals missed by 0.4 eV per atom on average, and a compound carries its elements' errors in proportion.", "A label such as I1 counts that element's sites, in the structure's order.", "Our list of phases has no other structure of this formula, so none was compared.", "In our tests on compounds of Rh, Ir, Pd, Pt or Au with oxygen or a halogen, the gap in r²SCAN+rVV10 was typically 30 to 50% narrower than HSE06's, which may itself be too wide."], "caution": "Some of these results are doubtful; see the notes after them.", "values": {"formation_energy_eV_per_atom": -0.473, "energy_above_hull_meV_per_atom": 63, "cohesive_energy_eV_per_atom": 2.59, "band_gap_eV": 2.6, "gap_is_direct": false, "least_direct_gap_eV": 2.71, "density_g_per_cm3": 5.33, "volume_Å3_per_atom": 35.32, "magnetic_order": "none", "formation_energy_with_spin_orbit_eV_per_atom": -0.453, "band_gap_with_spin_orbit_eV": 2.55, "least_direct_gap_with_spin_orbit_eV": 2.65, "dimensions_of_bonding": 2, "is_polar": true, "nearest_neighbours_Å": {"Ga–Br": 2.32, "Au–I": 2.57}, "neighbours": {"Au": "2 I at 2.57 and 2.59 Å (151° apart) and 2 Br at 3.07 and 3.44 Å [AuI₂Br₂, with angles of 78 to 151°; 1 more Br at 3.88 Å]", "Ga": "2 Br at 2.32 and 2.33 Å (114° apart) and 2 I at 2.60 and 2.61 Å [GaBr₂I₂ tetrahedron, angles 102 to 114°]", "I1": "1 Au at 2.59 Å and 1 Ga at 2.60 Å (Au–I–Ga 91°)", "I2": "1 Au at 2.57 Å and 1 Ga at 2.61 Å (Au–I–Ga 119°)", "Br1": "1 Ga at 2.32 Å and 1 Au at 3.44 Å (Ga–Br–Au 128°)", "Br2": "1 Ga at 2.33 Å and 1 Au at 3.07 Å (Ga–Br–Au 95°)"}, "shortest_distances_of_other_pairs_Å": {"Au–Ga": 3.69}, "lowest_mixture_of_other_formulas": [{"formula": "GaBr3", "space_group": "P2_1/c", "share_of_atoms": 0.444, "formation_energy_eV_per_atom": -0.912, "structure_is_from": "the Materials Project"}, {"formula": "AuI3", "space_group": "P2_1/c", "share_of_atoms": 0.222, "formation_energy_eV_per_atom": -0.049, "structure_is_by_analogy": true}, {"formula": "GaI3", "space_group": "P2_1/c", "share_of_atoms": 0.222, "formation_energy_eV_per_atom": -0.543, "structure_is_from": "the Materials Project"}, {"formula": "Au", "share_of_atoms": 0.111}], "energy_above_that_mixture_meV_per_atom": 63}, "structure": {"cell": {"a": 5.941, "b": 5.818, "c": 7.292, "alpha": 71.2, "beta": 64.74, "gamma": 91.39}, "sites": [["Au", "1a", 0, 0, 0], ["Ga", "1a", 0.4111, 0.7612, 0.5212], ["I", "1a", 0.7662, 0.5672, 0.298], ["I", "1a", 0.9946, 0.4283, 0.753], ["Br", "1a", 0.3013, 0.0677, 0.2964], ["Br", "1a", 0.5229, 0.8879, 0.7484]], "relaxed_in": "r²SCAN+rVV10", "before_relaxation": {"source": "a calculated one from the Open Quantum Materials Database", "space_group": "P1", "cell": {"a": 6.345, "b": 6.387, "c": 7.233, "alpha": 65.75, "beta": 64.97, "gamma": 89.36}, "sites": [["Au", "1a", 0, 0, 0], ["Ga", "1a", 0.3423, 0.7608, 0.5092], ["I", "1a", 0.6875, 0.5988, 0.2832], ["I", "1a", 0.965, 0.4245, 0.7483], ["Br", "1a", 0.2483, 0.0793, 0.2643], ["Br", "1a", 0.4369, 0.8597, 0.7503]]}}, "notes_on_the_results": {"notes": ["DFT reaches this structure both by itself and after a learned potential has taken the relaxation's first steps. No distortion of lower symmetry was looked for, except any that an order of spins or orbitals brings, so the crystal may be unstable against one.", "The crystal's relaxation moved far from the starting structure.", "Through its 2 I and 2 Br, Au shares corners with 4 Ga. Through its 2 I and 2 Br, Ga shares corners with 4 Au.", "The strongest bonds, judged by their lengths, form layers, and the shortest contact between those is Au–Br at 3.44 Å.", "The formation energy is relative to fcc Au, α-Ga, solid I₂ and solid Br₂.", "No moments survive from a start with parallel spins.", "The band gap is indirect, from the zone-boundary point k = (0.5, −0.5, 0) to Γ. The least direct gap lies at the zone-boundary point k = (0.5, −0.5, 0). Here k is in the reciprocal axes of the conventional cell."]}, "run_times": {"relaxation_and_ground_state": ["The learned potential PET-MAD, first guess at the structure, which DFT may not use (6 atoms): 13 s on 4 vCPUs (AMD EPYC).", "Our DFT code, r²SCAN+rVV10 single point, 3 runs (6 atoms): from 15 s (45 k-points, spin-polarised) to 18 s (36 k-points) on 4 vCPUs, summing to 50 s.", "Our DFT code, r²SCAN+rVV10 relaxation, 3 runs (6 atoms): from 4 s (48 k-points, 2 steps) to 33 s (45 k-points, 15 steps) on 16 vCPUs, summing to 55 s.", "Our DFT code, r²SCAN+rVV10 relaxation, 2 runs (6 atoms): 31 s (3×3×3 k-mesh, 7 steps) and 49 s (36 k-points, 9 steps) on 4 vCPUs (Intel Xeon).", "Our DFT code, r²SCAN+rVV10 single point with band energies (6 atoms, 48 k-points, bands at 197 k-points): 16 s on 16 vCPUs (Intel Xeon).", "Our DFT code, r²SCAN+rVV10 single point with band energies (6 atoms, 48 k-points, bands at 30 k-points): 27 s on 4 vCPUs (Intel Xeon).", "Our DFT code, r²SCAN+rVV10+SOC single point with band energies (6 atoms, 36 k-points, bands at 11 k-points): 11 s on 16 vCPUs (Intel Xeon).", "Together these used 33 vCPU-minutes."]}}